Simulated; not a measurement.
{"formula": "Ta2PdAl3", "space_group": "P6_3/mmc", "property": "orbital make-up of the electronic states", "method": {"name": "r²SCAN, with Löwdin's projections of the states", "program": "our DFT code", "known_error": "In our tests on 61 crystals, our DFT code and VASP agreed within 0.05 eV on a centre and 1 point on a share nine times in ten, but another choice of orbitals often changes a share by 10 to 60% of itself, and typically moves a centre by 0.1 eV, or by 0.3 for an early metal's d and 0.7 for a metal's p."}, "notes": ["Our DFT code projects the states on free atoms' orbitals, made orthogonal by Löwdin's method, and our own script averages over energy, so counts and shares are approximate.", "A shell's centre is the mean energy of the middle 80% of its filled states, over all its element's atoms, and its marks are the means around their 10% and 90% points. Its count includes its share of the bonds, so a formally empty shell has one too.", "Energies are from the Fermi level, and states are counted down to −12 eV, or −17 for Ta 5d and Al 3p. A shell may have gaps between its marks, so its centre is a mean and needn't be a level. Weight in a distant band can pull a mark far out, and the centre too.", "Densities of states are of both spins, and are converged to about 5%, except beside narrow peaks and in dips. Those at the Fermi level are averaged over about 0.1 eV, so beside a steep edge they take in its tail.", "The rest of the states lies in shells that aren't named, such as most elements' outer s, or in no orbital, as between the atoms. Most metals' empty p shells aren't projected on, so their neighbours' counts and shares take in part of that weight.", "These states are calculated without spin–orbit coupling, which would split Ta 5d."], "values": {"filled_shells": {"Ta 5d": {"electrons_per_atom": 4.1, "centre_eV": -1.9, "lower_mark_eV": -5.2, "upper_mark_eV": -0.5}, "Pd 4d": {"electrons_per_atom": 9.2, "centre_eV": -4.36, "lower_mark_eV": -5.9, "upper_mark_eV": -2.3}, "Al 3p": {"electrons_per_atom": 2.3, "centre_eV": -3.84, "lower_mark_eV": -7.8, "upper_mark_eV": -1.0}}, "states_at_the_fermi_level_per_eV_per_atom": 0.29, "mean_states_per_eV_per_atom_in_ranges_from_the_fermi_level": {"−1.5 to 0 eV": 0.7, "−0.3 to 0 eV": 0.28, "0 to 0.3 eV": 0.37, "0 to 1.5 eV": 0.29}, "shares_at_the_fermi_level_percent": {"Ta 5d": 62, "Al 3p": 20, "Pd 4d": 9, "the rest": 9}, "states_at_the_fermi_level_per_eV_per_atom_of_its_element": {"Ta 5d": 0.54, "Pd 4d": 0.16, "Al 3p": 0.12}}, "structure": {"cell": {"a": 5.175, "c": 7.96}, "sites": [["Ta", "4f", "1/3", "2/3", 0.0707], ["Pd", "2a", 0, 0, 0], ["Al", "6h", 0.8291, 0.6582, 0.25]], "relaxed_in": "r²SCAN", "starting_structure": "a calculated one from the Open Quantum Materials Database"}, "ground_state": {"method": "r²SCAN", "program": "our DFT code", "energy_above_hull_meV_per_atom": 0, "magnetic_order": "none"}, "notes_on_the_results": {"notes": ["Within 1.5 eV of the Fermi level the density of states, per eV and atom and averaged over about 0.1 eV, is highest (1.09) at −0.75 eV. It stays above half of that from −1.98 to −0.38 eV, which reaches beyond those 1.5 eV. Within 1.5 eV of the Fermi level it is lowest (0.19) at +0.65 eV."]}, "run_times": {"this_property": ["Our DFT code, r²SCAN single point with density of states (12 atoms, 320 k-points, 2,025-point k-mesh for the density of states): 11 s on 16 vCPUs (AMD EPYC)."]}}